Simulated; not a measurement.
{"formula": "CeNpO2Te", "space_group": "I4mm", "property": "effective masses", "method": {"name": "r²SCAN without spin–orbit coupling or phonons, as the bare bands' conductivity masses, averaged over each edge's carriers at 300 K", "program": "The DFT code and BoltzTraP2 26.3.1"}, "notes": ["A carrier's mass is the harmonic mean over directions.", "The distance to the next band is the least at one k-point, among the states within 0.1 eV of the edge.", "The masses are averaged over magnetic domains.", "The moments are held in their order, which a real crystal may have lost at 300 K. Another order, even of nearly the same energy, can halve or double a heavy mass.", "In reality an actinide's 5f bands are much changed by spin–orbit coupling and by correlation, which are left out, so the figures for any edge that is made of them are only a rough guide.", "The remaining notes are on the crystal's structure and ground state.", "r²SCAN leaves the 4f electron of trivalent Ce at the Fermi level, which can make an insulator a metal. A partly filled 4f shell has several states in r²SCAN, and a calculation can end in one that is up to 0.1 eV per atom above the lowest.", "A partly filled 5f shell has several states in r²SCAN, and a calculation can end in one that is up to 0.1 eV per atom above the lowest, with another gap and another ranking of the magnetic orders.", "The ground state's moments on neptunium are the spins alone, without the orbital moments that spin–orbit coupling brings. The real moments on neptunium, and their order, may be quite different, or they may vanish.", "r²SCAN puts the filled 5f levels of neptunium too high and the empty ones too low, so the real gap may be much wider than r²SCAN's, as it was by 1.5 to 2 eV in our tests of three dioxides.", "r²SCAN can choose the wrong magnetic order, or give one to a crystal that really has none."], "caution": "Some of these results are doubtful; see the notes after them.", "values": {"electron_mass_mₑ": 3.5, "electron_masses_by_direction_mₑ": {"in the ab plane": 2.5, "along c": 18}, "electron_density_of_states_mass_mₑ": 5.1, "effective_density_of_conduction_states_at_300_K_per_cm3": 2.9e+20, "distance_to_the_next_conduction_band_of_its_spin_eV": 0.08, "hole_mass_mₑ": 9.1, "hole_masses_by_direction_mₑ": {"in the ab plane": 14, "along c": 5.3}, "hole_density_of_states_mass_mₑ": 6.4, "effective_density_of_valence_states_at_300_K_per_cm3": 4e+20, "distance_to_the_next_valence_band_of_its_spin_eV": 0.34}, "structure": {"cell": {"a": 4.047, "c": 12.951}, "sites": [["Ce", "2a", 0, 0, 0], ["Np", "2a", 0, 0, 0.3142], ["O", "4b", 0, 0.5, 0.406], ["Te", "2a", 0, 0, 0.6579]], "relaxed_in": "r²SCAN", "starting_structure": "a calculated one from the Alexandria database"}, "ground_state": {"method": "r²SCAN", "program": "dft", "energy_above_hull_meV_per_atom": 1, "magnetic_order": "antiferromagnetic"}, "notes_on_the_results": {"notes": ["The gap of these bands, 0.63 eV, is well under HSE06's, 2.29, so their edges may be other states than the real ones, or have other shapes.", "The conduction band may be cerium's 4f, which r²SCAN misplaces.", "The magnetic cell is twice as large as the crystal's primitive cell. That folds the bands, so the next band can be the same one, brought from another wavevector.", "The remaining notes are on the crystal's structure and ground state.", "In its magnetic order, a distortion strains the crystal by up to 0.8% and shifts atoms by up to 0.04 Å, which is averaged out in the structure that is given."], "on_the_method": {"known_error": "We have no test on magnets or on bands as narrow as its electrons' and holes', whose masses depend strongly on the functional, and whose real carriers often hop as small polarons."}}, "run_times": {"this_property": ["r²SCAN single point with band energies, 5 runs (10 atoms, 200 k-points, spin-polarised): from 2.8 min to 4.9 min (both of those: bands at 165 k-points) on 16 vCPUs, summing to 17 min.", "BoltzTraP2, band interpolation and Boltzmann transport (10 atoms, 14 bands, 370 irreducible k-points): 13 s on 4 vCPUs (AMD EPYC).", "Together these used 4.6 vCPU-hours."]}}